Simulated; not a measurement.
{"formula": "Ho2ReB6", "space_group": "Pbam", "property": "relaxed structure and formation energy", "method": {"name": "r²SCAN", "program": "our DFT code", "known_error": "On compounds of trivalent lanthanides with 4f in the core in our tests, it missed measured volumes by 1.5% and five formation enthalpies by 0.1 eV per atom on average. Its competing phases and elements may have used any of our builds. Put on one zero, their energies agreed within 0.13 meV per atom in nine of ten, but about one magnetic run in fifty ended in another state."}, "notes": ["A learned potential took the relaxation's first steps, and DFT finished it. No distortion of lower symmetry was looked for, except any that an order of spins or orbitals brings, so the crystal may be unstable against one.", "The values with spin–orbit coupling rest on a further run, with no atom moved. All the others leave it out. The coupling's change in the states at the Fermi level is from a coarse mesh of k-points, which in our tests left it up to 0.06 per eV per atom off.", "The hull is built from a list of measured and predicted phases of these elements, in the same method. Most of those were relaxed by a learned potential and then loosely by DFT, which in a few left the potential's cell as it was.", "The states at the Fermi level are averaged over about 0.1 eV.", "A label such as Ho1 counts that element's sites, in the structure's order.", "Our list of phases has no other structure of this formula, so none was compared.", "Ho is calculated as trivalent, with its 4f electrons held in the core, so their moment and levels are left out. Its PAW file is pslibrary's, regenerated with an added f projector that was set by agreement with VASP.", "Holding 4f in the core leaves false steps in formation energy from one lanthanide to the next. The energy above the hull mostly cancels these steps. A frozen 4f shell overstates the lanthanides' contraction.", "Its values with spin–orbit coupling are our DFT code's without it, plus the changes that VASP finds in r²SCAN, since our DFT code can't add it with our PAW files that hold 4f electrons in the core."], "values": {"formation_energy_eV_per_atom": -0.723, "energy_above_hull_meV_per_atom": 0, "band_gap_eV": 0.0, "states_at_fermi_level_per_eV_per_atom": 0.19, "unenhanced_sommerfeld_coefficient_mJ_per_K2_per_mol_of_atoms": 0.44, "density_g_per_cm3": 10.04, "volume_Å3_per_atom": 10.68, "magnetic_order_without_4f_moments": "none", "formation_energy_with_spin_orbit_eV_per_atom": -0.713, "band_gap_with_spin_orbit_eV": 0.0, "states_at_fermi_level_with_spin_orbit_per_eV_per_atom": 0.18, "dimensions_of_bonding": 3, "is_polar": false, "nearest_neighbours_Å": {"B–B": 1.73, "Re–B": 2.35, "Ho–B": 2.59}, "neighbours": {"Ho1": "12 B (4 at 2.59, 2 at 2.60 and 6 at 2.61 Å), 2 Re at 2.83 and 2.84 Å and 6 Ho at 3.18 to 3.66 Å", "Ho2": "14 B at 2.74 to 2.82 Å, 3 Re (2 at 3.07 and 1 at 3.19 Å) and 5 Ho at 3.44 to 3.66 Å", "Re": "10 B at 2.35 to 2.40 Å and 5 Ho at 2.83 to 3.19 Å", "B1, B2, B4 and B5": "3 B at 1.73 to 1.84 Å, 2 Re at 2.35 to 2.40 Å and 4 Ho at 2.59 to 2.79 Å", "B3": "3 B (1 at 1.83, 1 at 1.87 and 1 at 1.94 Å) and 6 Ho (4 at 2.61 and 2 at 2.82 Å)", "B6": "3 B (1 at 1.80, 1 at 1.81 and 1 at 1.87 Å), 2 Re at 2.37 Å and 4 Ho (2 at 2.61 and 2 at 2.74 Å)"}, "shortest_distances_of_other_pairs_Å": {"Re–Re": 3.66}, "lowest_mixture_of_other_formulas": [{"formula": "Ho3ReB7", "space_group": "Cmcm", "share_of_atoms": 0.489, "formation_energy_eV_per_atom": -0.715, "structure_is_from": "the Materials Project"}, {"formula": "HoReB4", "space_group": "Pbam", "share_of_atoms": 0.4, "formation_energy_eV_per_atom": -0.666, "structure_is_from": "the Materials Project"}, {"formula": "HoB4", "space_group": "P4/mbm", "share_of_atoms": 0.111, "formation_energy_eV_per_atom": -0.671, "structure_is_from": "the Materials Project"}], "energy_above_that_mixture_meV_per_atom": -32}, "structure": {"cell": {"a": 9.133, "b": 11.5, "c": 3.661}, "sites": [["Ho", "4g", 0.0574, 0.1303, 0], ["Ho", "4g", 0.1765, 0.414, 0], ["Re", "4g", 0.1383, 0.6792, 0], ["B", "4h", 0.0179, 0.2882, 0.5], ["B", "4h", 0.0531, 0.5671, 0.5], ["B", "4h", 0.1, 0.972, 0.5], ["B", "4h", 0.1306, 0.8144, 0.5], ["B", "4h", 0.2084, 0.2349, 0.5], ["B", "4h", 0.2489, 0.5815, 0.5]], "relaxed_in": "r²SCAN", "before_relaxation": {"source": "a calculated one from the Materials Project", "space_group": "Pbam", "cell": {"a": 9.138, "b": 11.508, "c": 3.665}, "sites": [["Ho", "4g", 0.0573, 0.1303, 0], ["Ho", "4g", 0.1762, 0.414, 0], ["Re", "4g", 0.1385, 0.6793, 0], ["B", "4h", 0.0178, 0.2882, 0.5], ["B", "4h", 0.0532, 0.567, 0.5], ["B", "4h", 0.0998, 0.9721, 0.5], ["B", "4h", 0.1307, 0.8145, 0.5], ["B", "4h", 0.2082, 0.235, 0.5], ["B", "4h", 0.2491, 0.5814, 0.5]]}}, "notes_on_the_results": {"notes": ["The formation energy is relative to hcp Ho (taken without spin, though weak 5d moments would lower that metal by about 20 meV per atom in r²SCAN with 4f frozen), hcp Re and α-rhombohedral B.", "The relaxed crystal is itself among the listed phases, one from the Materials Project, and the Materials Project or the COD lists a sample in its space group.", "No lower state came from starting with parallel or opposed spins."]}, "run_times": {"relaxation_and_ground_state": ["The learned potential PET-OMat, first guess at the structure, which DFT may not use (36 atoms): 10 s on 4 vCPUs (AMD EPYC).", "Our DFT code, r²SCAN single point, 12 runs: from 9 s (36 atoms, 84 k-points, light settings) to 37 s (72 atoms, 54 k-points, spin-polarised, light settings) on 16 vCPUs (AMD EPYC), summing to 3.9 min.", "Our DFT code, r²SCAN relaxation (36 atoms, 108 k-points, 6 steps): 22 s on 16 vCPUs (AMD EPYC).", "Our DFT code, r²SCAN single point with band energies (36 atoms, 144 k-points, bands at 132 k-points): 33 s on 16 vCPUs (AMD EPYC)."]}}